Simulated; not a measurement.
{"formula": "Ra2YPuO6", "space_group": "Fm-3m", "property": "band gap", "method": {"name": "HSE06, without phonons or spin–orbit coupling", "program": "dft", "known_error": "We have no test on such magnets, and in our tests on four magnetic dioxides of actinides HSE06 missed the measured gap by 0.3 eV on average."}, "notes": ["Whether the gap is direct is judged in the zone of the magnetic cell, which is twice as large as the crystal's primitive cell and folds its bands.", "Spin–orbit coupling, which is left out, splits a partly filled f shell, and may change this gap markedly.", "The remaining notes are on the crystal's structure and ground state.", "Nearly all the compounds of Ra from which the hull is built are copies of like elements' compounds, so a missing competing phase is likelier than usual.", "A partly filled 5f shell has several states in r²SCAN, and a calculation can end in one that is up to 0.1 eV per atom above the lowest, with another gap and another ranking of the magnetic orders.", "r²SCAN puts the filled 5f levels of plutonium too high and the empty ones too low, so the real gap may be much wider than r²SCAN's, as it was by 1.5 to 2 eV in our tests of three dioxides.", "r²SCAN can choose the wrong magnetic order, or give one to a crystal that really has none."], "caution": "The crystal's structure or ground state is in some doubt; see the notes after the results.", "structure": {"cell": {"a": 8.772}, "sites": [["Ra", "8c", 0.25, 0.25, 0.25], ["Y", "4a", 0, 0, 0], ["Pu", "4b", 0.5, 0.5, 0.5], ["O", "24e", 0.2563, 0, 0]], "relaxed_in": "r²SCAN", "starting_structure": "a guess, made by putting other elements into another crystal's structure, with its cell estimated from like compounds, by learned potentials and a fit to DFT's volumes"}, "values": {"band_gap_eV": 3.09, "gap_type": "direct", "least_direct_gap_eV": 3.09, "band_gap_with_spin_orbit_eV": null}, "ground_state": {"method": "r²SCAN", "program": "dft", "energy_above_hull_meV_per_atom": 0, "band_gap_eV": 1.03, "band_gap_with_spin_orbit_eV": 1.33, "magnetic_order": "antiferromagnetic"}, "notes_on_the_results": {"notes": ["HSE06 with spin–orbit coupling isn't set up here for magnets. The change that the coupling makes in r²SCAN would leave a gap of 3.40 eV, but what it does to this partly filled shell there needn't hold in HSE06.", "The remaining notes are on the crystal's structure and ground state.", "The ground state's moments on plutonium are the spins alone, without the orbital moments that spin–orbit coupling brings. The real moments on plutonium, and their order, may be quite different, or they may vanish."]}, "run_times": {"this_property": ["HSE06 single point with band energies, 2 runs (20 atoms, 18 k-points, bands at 4 k-points, spin-polarised): 8.2 to 13 min each on 32 vCPUs.", "PBEsol+U single point, 2 runs (20 atoms, 15 k-points, spin-polarised): 29 s to 1.9 min each on 4 vCPUs (Intel Xeon).", "PBEsol+U single point (20 atoms, 15 k-points, spin-polarised): 56 s on 16 vCPUs (Intel Xeon).", "PBEsol+U search for the lowest filling of the orbitals (20 atoms, 15 k-points, spin-polarised, light settings): 3.1 min on 4 vCPUs (Intel Xeon).", "Together these used 12 vCPU-hours."]}}